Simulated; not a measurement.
{"formula": "Cs2RaZn3F12", "space_group": "R-3m", "property": "relaxed structure and formation energy", "method": {"name": "r²SCAN", "program": "dft", "known_error": "On oxides and halides in our tests, it missed measured formation enthalpies by 0.07 eV per atom and volumes by 1% on average."}, "notes": ["A learned potential took the relaxation's first steps, and DFT finished it. No distortion of lower symmetry was looked for, except any that an order of spins or orbitals brings, so the crystal may be unstable against one.", "The values with spin–orbit coupling rest on a further run, with no atom moved and the spins started along c. All the others leave it out.", "The hull is built from a list of measured and predicted phases of these elements, in the same method. Most of those were relaxed by a learned potential and then loosely by DFT, which in a few left the potential's cell as it was.", "The states at the Fermi level are averaged over about 0.1 eV.", "A label such as F1 counts that element's sites, in the structure's order.", "The formation energy is relative to bcc Cs, bcc Ra, hcp Zn and F₂ molecules.", "Our list of phases has no other structure of this formula, so none was compared.", "Nearly all the compounds of Ra from which the hull is built are copies of like elements' compounds, so a missing competing phase is likelier than usual.", "Radium has no stable isotope, so this crystal is radioactive.", "Without a U, r²SCAN can turn an insulating oxide or halide with moments into a metal.", "r²SCAN can give a metal moments that are too large, or that the real one lacks, and can choose the wrong order."], "caution": "Some of these results are doubtful; see the notes after them.", "values": {"formation_energy_eV_per_atom": -2.703, "energy_above_hull_meV_per_atom": 11, "cohesive_energy_eV_per_atom": 3.69, "band_gap_eV": 0.0, "states_at_fermi_level_per_eV_per_atom": 0.22, "unenhanced_sommerfeld_coefficient_mJ_per_K2_per_mol_of_atoms": 0.52, "density_g_per_cm3": 5.09, "volume_Å3_per_atom": 16.6, "magnetic_order": "ferromagnetic", "kind_of_order_is_decided_in_this_method": false, "net_moment_μB_per_formula_unit": 2.0, "formation_energy_with_spin_orbit_eV_per_atom": -2.703, "band_gap_with_spin_orbit_eV": 0.0, "states_at_fermi_level_with_spin_orbit_per_eV_per_atom": 0.22, "dimensions_of_bonding": 3, "is_polar": false, "nearest_neighbours_Å": {"Zn–F": 1.87, "Ra–F": 2.75, "Cs–F": 2.91}, "neighbours": {"Cs": "9 F (3 at 2.91, 3 at 3.16 and 3 at 3.57 Å) [6 more F at 3.82 Å]", "Ra": "12 F (6 at 2.75 and 6 at 3.09 Å)", "Zn": "6 F (2 at 1.87 and 4 at 2.01 Å) [ZnF₆ octahedron, angles 86 to 94°]", "F1": "2 Zn at 2.01 Å (142° apart), 1 Ra at 3.09 Å and 2 Cs at 3.16 and 3.57 Å", "F2": "1 Zn at 1.87 Å, 1 Ra at 2.75 Å and 1 Cs at 2.91 Å"}, "shortest_distances_of_other_pairs_Å": {"Ra–Zn": 3.7, "Zn–Zn": 3.8, "Cs–Cs": 3.82}, "lowest_mixture_of_other_formulas": [{"formula": "CsZn2F6", "space_group": "Fd-3m", "share_of_atoms": 0.571, "formation_energy_eV_per_atom": -2.483, "structure_is_by_analogy": true}, {"formula": "Cs2ZnF5", "space_group": "P4/mmm", "share_of_atoms": 0.191, "formation_energy_eV_per_atom": -2.551, "structure_is_from": "Alexandria"}, {"formula": "Ra2ZnF6", "space_group": "I4/mmm", "share_of_atoms": 0.143, "formation_energy_eV_per_atom": -3.611, "structure_is_by_analogy": true}, {"formula": "RaF3", "space_group": "P2_1/m", "share_of_atoms": 0.095, "formation_energy_eV_per_atom": -3.081, "structure_is_by_analogy": true}], "energy_above_that_mixture_meV_per_atom": 11}, "structure": {"cell": {"a": 7.608, "c": 17.886}, "sites": [["Cs", "6c", 0, 0, 0.3933], ["Ra", "3a", 0, 0, 0], ["Zn", "9d", 0.5, 0, 0.5], ["F", "18h", 0.1243, 0.8757, 0.1467], ["F", "18h", 0.1434, 0.8566, 0.7302]], "relaxed_in": "r²SCAN", "before_relaxation": {"source": "a guess, made by putting other elements into another crystal's structure, with its cell estimated from like compounds, by learned potentials and a fit to DFT's volumes", "space_group": "R-3m", "cell": {"a": 7.627, "c": 17.859}, "sites": [["Cs", "6c", 0, 0, 0.3928], ["Ra", "3a", 0, 0, 0], ["Zn", "9d", 0.5, 0, 0.5], ["F", "18h", 0.124, 0.876, 0.1497], ["F", "18h", 0.1482, 0.8518, 0.7263]]}}, "notes_on_the_results": {"notes": ["Through its 12 F, Ra shares faces with 6 Zn. Through its 6 F, Zn shares faces with 2 Ra, and corners with 4 Zn (Zn–F–Zn 142°). That count leaves out Cs.", "The relaxed crystal is itself among the listed phases, one built by analogy with a form of Cs₂BaZn₃F₁₂.", "The magnetic order is undecided, since the lowest states are too close to rank with confidence.", "Its Fermi level lies about 0.3 eV below a gap of about 6.0 eV, with 2 holes between them for every 18 atoms."]}, "run_times": {"relaxation_and_ground_state": ["The learned potential PET-MAD, first guess at the structure, which DFT may not use (18 atoms): 21 s on 4 vCPUs (AMD EPYC).", "r²SCAN single point, 3 runs (18 atoms): from 17 s (4×4×4 k-mesh, light settings) to 49 s (3×3×3 k-mesh, spin-polarised) on 4 vCPUs (Intel Xeon), summing to 1.7 min.", "r²SCAN single point, 10 runs (spin-polarised): from 11 s to 57 s (both of those: 36 atoms, 32 k-points, light settings) on 16 vCPUs, summing to 6.1 min.", "r²SCAN relaxation (18 atoms, 5×5×5 k-mesh, spin-polarised, 8 steps): 1.9 min on 16 vCPUs (Intel Xeon).", "r²SCAN single point with band energies, 2 runs (18 atoms, 400 k-points, spin-polarised): 67 s (bands at 4 k-points) and 71 s (bands at 101 k-points) on 16 vCPUs (Intel Xeon).", "r²SCAN single point with density of states (18 atoms, 4×4×4 k-mesh, 8×8×8 k-mesh for the density of states, spin-polarised): 16 s on 16 vCPUs (AMD EPYC).", "r²SCAN+SOC single point with density of states (18 atoms, 4×4×4 k-mesh, 8×8×8 k-mesh for the density of states): 3.4 min on 16 vCPUs (Intel Xeon).", "Together these used 3.9 vCPU-hours."]}}